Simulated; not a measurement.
{"formula": "SrIr2Al2", "space_group": "P4/nmm", "property": "optical response and colour of a metal", "method": {"name": "r²SCAN", "program": "dft", "known_error": "In our tests on 21 metals, its reflectance near 633 nm missed the measured one by 4 percentage points in the median, but by 19 to 28 in copper, TiN and AuAl₂, and in an earlier test by 38 in VN."}, "notes": ["The spectrum is that of independent particles, without local fields or spin–orbit coupling. The free electrons' damping isn't calculated, but taken as 0.1 eV. The transitions between bands are smeared by 0.1 eV, and their lifetimes, which would smooth peaks and dips, are left out.", "A reflectance is a flat surface's at normal incidence, and the colour is that of its mirror reflection in daylight. They and ε are means over polarisations. The film is free-standing and has that mean ε, and the sunlight is AM1.5G. The sphere is far smaller than the wavelength, and a value for a range is a mean over photon energy.", "The lowest plasmon is taken as the first energy at which ε₁ rises through zero with an ε₂ under 2, or under 5 if that zero is sharp. The strongest peak of energy loss can lie far higher. Over 8 eV ε₁ often grazes zero, so the plasmon can be many eV wide, and another zero could have counted. Its energy hasn't been tested against measurement."], "values": {"unscreened_plasma_energy_of_free_electrons_eV": 3.88, "least_unscreened_plasma_energy_over_polarisations_eV": 2.54, "polarisation_of_plasmon_and_onset": "across c", "lowest_plasmon_eV": 16.06, "interband_onset_eV": null, "reflectance_percent": {"450 nm": 55, "550 nm": 56, "633 nm": 56, "650 nm": 55}, "permittivity_at_633_nm": {"ε1": 1.1, "ε2": 24}, "interband_ε2": {"0.5 eV": 44, "0.75 eV": 31, "1 eV": 30, "1.25 eV": 25, "1.5 eV": 22, "2 eV": 24, "3 eV": 13, "5 eV": 4.7}, "colour_CIELAB": {"L*": 80, "a*": 0, "b*": 1, "C*": 1}, "sunlight_absorbed_by_an_opaque_piece_percent": 42, "daylight_through_a_10_nm_film_percent": 21, "width_of_hyperbolic_range_eV": 0.0, "absorption_of_a_small_sphere_in_water_um2_per_um3": {"400 to 700 nm": 15, "700 to 1350 nm": 5.8}, "mean_interband_ε2_from_800_to_2500_nm": 29}, "structure": {"origin_choice": 2, "cell": {"a": 4.306, "c": 10.224}, "sites": [["Sr", "2c", 0.25, 0.25, 0.2412], ["Ir", "2a", 0.75, 0.25, 0], ["Ir", "2c", 0.25, 0.25, 0.6275], ["Al", "2b", 0.75, 0.25, 0.5], ["Al", "2c", 0.25, 0.25, 0.881]], "relaxed_in": "r²SCAN", "starting_structure": "a calculated one from the Open Quantum Materials Database"}, "ground_state": {"method": "r²SCAN", "program": "dft", "energy_above_hull_meV_per_atom": 50, "magnetic_order": "none"}, "notes_on_the_results": {"notes": ["The free electrons' plasma energy is 3.88 eV (4.4 across c and 2.5 along c). The plasmon is given for light polarised across c, where the crystal conducts best. That polarisation's ε₁ first rises through zero at 1.40 eV, but with an ε₂ of 19 that is too damped to count as a plasmon. The lowest zero that is sharp, or has little loss, is the plasmon at 16.06 eV.", "For light polarised across c, the ε₂ of the transitions between bands is already over 1 at 0.3 eV, the lowest energy that is looked at, so no onset is given. A clear window, in which it stays under 1 just above the plasmon, is looked for only where the plasmon lies under 5 eV.", "At 633 nm, by axis, ε is 3.5 + 23i across c and −3.5 + 25i along c. Depending on the polarisation, it reflects 54% across c and 60% along c, a contrast of 6 points.", "The absorption of a small sphere of it in water has no strong, clear peak between 0.5 and 5 eV, but rises to 90 μm² per μm³ by 5 eV. The sphere's plasmon needs ε₁ near −3.5 and a small ε₂.", "From 0.37 eV to 1.40 eV, ε₁ is negative for one polarisation and positive for another, and that is the widest of several such stretches. But to count as hyperbolic it has to be larger in size than ε₂ in both, and no such range is 0.05 eV wide. Within that stretch it comes nearest at 0.76 eV, where ε is −22 + 30i across c and 17 + 42i along c."]}, "run_times": {"this_property": ["r²SCAN single point with independent-particle optics (10 atoms, 294 k-points, 147-point k-mesh for the optics, 138 bands, k·p interpolation between the k-points): 78 s on 4 vCPUs (AMD EPYC)."]}}